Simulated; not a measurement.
{"formula": "CsLiCrO4", "space_group": "P2_1/c", "property": "dielectric response", "method": {"name": "r²SCAN perturbation theory, at 0 K", "program": "dft", "known_error": "In our tests against measurements, in r²SCAN, electronic permittivities under 5, in transition metals' compounds, were typically 10% off (4 crystals), and static ones under 20 were 4% off (85, mostly measured at room temperature)."}, "notes": ["The indices and the reflectance, at normal incidence, hold well below the gap and above the vibrations, and the polarisability is by Clausius and Mossotti's relation. A single permittivity is a mean over directions, and the single index and the reflectance follow from the mean electronic permittivity. The principal indices are listed lowest first, and the birefringence is their spread.", "Tensors have x along a and y in the plane of a and b, and a Born tensor is that of the atom at its site's listed position, with a row for each direction of the field. An element's sites are numbered in the structure's order.", "The listed frequencies are harmonic, at Γ and transverse, with each degenerate set given once. Stability away from Γ wasn't calculated.", "The remaining notes are on the crystal's structure and ground state.", "In a chromate or an alkali metal's vanadate, the gap in r²SCAN can be too wide, as four were by 15 to 23% in our tests."], "values": {"static_permittivity": 7.24, "electronic_permittivity": 2.75, "ionic_permittivity": 4.49, "refractive_index": 1.66, "principal_refractive_indices": [1.651, 1.656, 1.669], "birefringence": 0.018, "reflectance_below_the_gap": 0.061, "electronic_polarisability_Å3_per_formula_unit": 10.8, "static_permittivity_tensor": [[6.95, 0, 0.32], [0, 7.92, 0], [0.32, 0, 6.85]], "electronic_permittivity_tensor": [[2.73, 0, -0.02], [0, 2.74, 0], [-0.02, 0, 2.78]], "born_charges_e": [{"site": "Cs", "mean": 1.35, "tensor": [[1.29, 0, 0.06], [0, 1.42, -0.02], [-0.12, -0.04, 1.34]]}, {"site": "Li", "mean": 1.29, "tensor": [[1.36, 0.06, -0.22], [0.08, 1.19, 0.23], [0.22, -0.03, 1.33]]}, {"site": "Cr", "mean": 2.87, "tensor": [[2.86, 0.03, -0.07], [0, 2.79, 0.26], [-0.01, 0.02, 2.95]]}, {"site": "O1", "mean": -1.37, "tensor": [[-1.49, -0.25, -0.83], [-0.16, -0.84, -0.36], [-0.95, -0.42, -1.8]]}, {"site": "O2", "mean": -1.33, "tensor": [[-0.68, 0.03, 0.01], [0.07, -2.63, 0.11], [0, 0.08, -0.68]]}, {"site": "O3", "mean": -1.43, "tensor": [[-0.95, -0.25, 0.64], [-0.23, -1.01, 0.96], [0.56, 0.68, -2.33]]}, {"site": "O4", "mean": -1.38, "tensor": [[-2.39, -0.62, 0.4], [-0.58, -0.92, 0.09], [0.31, 0.07, -0.82]]}], "infrared_active_frequencies_cm-1": [37, 46, 54, 57, 66, 77, 83, 83, 95, 104, 133, 135, 144, 150, 158, 337, 344, 346, 354, 366, 379, 385, 395, 407, 416, 428, 430, 454, 469, 469, 480, 907, 913, 913, 918, 926, 942, 978, 985], "permittivity_that_each_adds": [0.84, 0.0, 0.83, 0.19, 0.22, 0.72, 0.23, 0.04, 0.15, 0.09, 0.02, 0.05, 0.01, 0.0, 0.0, 0.0, 0.04, 0.03, 0.06, 0.02, 0.01, 0.05, 0.07, 0.07, 0.01, 0.0, 0.09, 0.14, 0.14, 0.0, 0.0, 0.12, 0.03, 0.09, 0.02, 0.04, 0.05, 0.0, 0.01], "other_optical_frequencies_cm-1": [29, 43, 46, 50, 55, 59, 65, 70, 77, 95, 97, 103, 111, 117, 133, 142, 174, 181, 339, 340, 345, 350, 361, 362, 385, 391, 393, 400, 441, 452, 456, 467, 469, 480, 909, 914, 914, 923, 925, 951, 952, 983], "highest_polar_longitudinal_frequency_cm-1": 1008}, "structure": {"cell": {"a": 5.593, "b": 9.068, "c": 11.186, "beta": 120.21}, "sites": [["Cs", "4e", 0.0466, -0.0015, 0.274], ["Li", "4e", 0.3518, 0.1865, 0.0909], ["Cr", "4e", 0.3153, 0.7062, 0.5722], ["O", "4e", 0.0058, 0.7438, 0.949], ["O", "4e", 0.3334, 0.5264, 0.5793], ["O", "4e", 0.3699, 0.7293, 0.221], ["O", "4e", 0.4531, 0.2286, 0.4632]], "relaxed_in": "r²SCAN", "starting_structure": "a calculated one from the Materials Project"}, "ground_state": {"method": "r²SCAN", "program": "dft", "energy_above_hull_meV_per_atom": 0, "magnetic_order": "none"}, "notes_on_the_results": {"notes": ["Of the 4.49 that the ions add to the mean permittivity, 0.84 comes from the vibration at 37 cm⁻¹ (kinetic energy 44% O, 35% Cs and 18% Cr), 0.83 from that at 54 cm⁻¹ (42% Cs, 38% O and 18% Cr) and 0.72 from that at 77 cm⁻¹ (47% Cs, 35% O and 17% Cr). The polar vibrations' mean frequency, weighted by what each adds and taken over inverse squares, is 61 cm⁻¹.", "The lowest optical vibration's kinetic energy is 58% Cs, 28% O and 12% Cr, and the highest one's 70% O and 30% Cr.", "The structure's symmetry forbids piezoelectricity."]}, "run_times": {"this_property": ["r²SCAN DFPT Γ-point phonons, permittivity and Born charges with their ground state (28 atoms, 24 k-points, further k-points of its own for the field's response): 2.1 min on 16 vCPUs (Intel Xeon)."]}}